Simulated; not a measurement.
{"formula": "LiCa3OsO6", "space_group": "R-3c", "property": "relaxed structure and ground state", "method": {"name": "LAK", "program": "VASP 6.6.1", "in_general": "The crystal is relaxed with density functional theory in VASP, a plane-wave PAW code, using LAK, a meta-GGA functional, with spin. DFT starts from a learned potential's guess (PET-MAD or PET-OMat) where that lies near the starting structure, and from the starting structure too where the guess goes far. A few collinear magnetic orders are tried wherever a moment survives, and the relaxation keeps the starting symmetry unless such an order lowers it. All this is at 0 K, for perfectly ordered crystals, without zero-point energy, spin–orbit coupling, a Hubbard U or long-range dispersion forces. VASP gives the energies, forces and stresses, and our own optimiser moves the atoms and the cell, with the stress corrected for the finite cutoff."}, "structure": {"cell": {"a": 9.336, "c": 10.829}, "sites": [["Li", "6a", 0, 0, 0.25], ["Ca", "18e", 0.3511, 0, 0.25], ["Os", "6b", 0, 0, 0], ["O", "36f", 0.0304, 0.1855, 0.3942]], "relaxed_in": "LAK", "starting_structure": "a measured one from the Crystallography Open Database", "before_relaxation": {"space_group": "R-3c", "cell": {"a": 9.274, "c": 10.78}, "sites": [["Li", "6a", 0, 0, 0.25], ["Ca", "18e", 0.3543, 0, 0.25], ["Os", "6b", 0, 0, 0], ["O", "36f", 0.0277, 0.1835, 0.3943]]}}, "values": {"volume_Å3_per_atom": 12.39, "density_g_per_cm3": 5.04, "formation_energy_eV_per_atom": -2.571, "band_gap_eV": 2.13, "least_direct_gap_eV": 2.13, "magnetic_order": "antiferromagnetic", "net_spin_moment_μB_per_formula_unit": 0.0, "largest_atomic_spin_moment_μB": 1.43}, "measured": ["Measured at 290 K: a = 9.274 Å and c = 10.780 Å (Shi et al., Journal of the American Chemical Society, 2010; COD 4102563). The relaxed volume is 1.8% larger. In the measured cell, the relaxed fractional coordinates put every atom within 0.03 Å of its measured place."], "notes_on_the_results": {"notes": ["Relaxed LiCa₃OsO₆: space group R-3c, 22 atoms in the primitive cell, 12.39 Å³ per atom, 5.04 g/cm³", "Neighbours: Li has 6 O at 2.24 Å [distorted LiO₆ trigonal prism]. Ca has 8 O (6 at 2.31 to 2.51 and 2 at 2.81 Å). Os has 6 O at 1.97 Å [OsO₆ octahedron]. O has 1 Os at 1.97 Å, 1 Li at 2.24 Å and 4 Ca (3 at 2.31 to 2.51 and 1 at 2.81 Å). The shortest Li–Os distance is 2.71 Å, Ca–Os 3.16 Å, Li–Ca 3.28 Å and Ca–Ca 3.53 Å.", "Formation energy: −2.571 eV per atom, from bcc Li (space group Im-3m), fcc Ca (space group Fm-3m), hcp Os (space group P6_3/mmc) and O₂ molecules.", "Magnetism: antiferromagnetic, with no net moment. Spins are opposed in all of the Os–Os pairs at 5.41 Å and in all at 5.68 Å. The spins form alternating (101) layers, 3.2 Å apart. The moments within atomic spheres, whose radii are about 0.4 of each atom's shortest bond and so grow with it, are Os ±1.43, O ±0.10 μB.", "This is the lowest state found from seven collinear starts. On the structure relaxed from parallel spins, rougher runs with fewer k-points give the states these energies in meV per Os, by the share of Os–Os pairs that are opposed: this order (all at 5.41 Å, all at 5.68 Å and none at 6.49 Å), −30; all at 5.41 Å, 1/3 at 5.68 Å and 2/3 at 6.49 Å, −22; half at 5.41 Å, half at 5.68 Å and all at 6.49 Å, −19.2; half at 5.41 Å, half at 5.68 Å and 1/3 at 6.49 Å, −14.4; parallel, 0. With the full k-points, and relaxed only where that promised a gain, this state lies 29 meV per Os below parallel spins. Relaxing this order promised next to no gain, so its structure is the one to which the parallel start relaxed. The list leaves out further states, from −13.4 up.", "Band gap (LAK): 2.13 eV, direct, at the zone-boundary point k = (0.5, 0, 0.5). Here k is in the reciprocal axes of the conventional cell."]}, "run_times": {"this_calculation": ["The learned potential PET-MAD, first guess at the structure, which DFT may not use (22 atoms): 15 s on 4 vCPUs (Intel Xeon).", "VASP, LAK single point, 6 runs (light settings): from 3.9 min (22 atoms, 3×3×3 k-mesh) to 20 min (44 atoms, 2×2×2 k-mesh, spin-polarised) on 4 vCPUs (AMD EPYC), summing to 59 min.", "VASP, LAK single point, 6 runs (spin-polarised): from 7.0 min (22 atoms, 108 k-points) to 16 min (44 atoms, 8 k-points, light settings) on 16 vCPUs, summing to 64 min.", "The learned potential PET-OMat, finite-difference Hessian to precondition DFT's relaxation (22 atoms): 15 s on 4 vCPUs (AMD EPYC).", "VASP, LAK relaxation (22 atoms, 3×3×3 k-mesh, spin-polarised, 4 steps): 20 min on 16 vCPUs (Intel Xeon).", "VASP, LAK single point with band energies (22 atoms, 108 k-points, bands at 147 k-points, spin-polarised): 35 min on 16 vCPUs (AMD EPYC).", "Together these used 36 vCPU-hours."]}}